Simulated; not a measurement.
{"conductor": "Ru (hcp)", "grain_boundary": "asymmetric 70° boundary (10 -6 -4 1)/(8 -6 -2 -9)", "guest": "H", "series": ["One H atom in each repeat of the asymmetric 70° boundary (10 -6 -4 1)/(8 -6 -2 -9) of Ru (hcp)"], "method_of_the_energies": "Plane-wave PAW DFT in our DFT code, at 0 K, without vibrations or spin–orbit coupling. The periodic cell has 238 atoms, and two boundaries about 16 Å apart, which an inversion makes alike. r²SCAN relaxed its atoms (to 0.015 eV/Å, on a coarser mesh, and without the program's test for saddles) and its third vector. The energies are single points on a mesh of 20 k-points in the whole zone, in a single layer along the normal, with a Gaussian smearing of 0.15 eV extrapolated to none, and with the search for lower electronic states on. Those in PBEsol and RPBE are on r²SCAN's structures, scaled evenly to each method's own bulk volume. The plane waves fade out smoothly around 540 eV in r²SCAN, 510 eV in PBEsol and 510 eV in RPBE. The segregation energy is the cost of moving the guest to the boundary from the perfect crystal, so a negative one favours the boundary. In the perfect crystal the guest has the lowest of 3 forms that r²SCAN relaxed, in holes that a learned potential proposed or in an atom's place. That cell is fixed, and has 144 sites and 66 k-points. Any of the host's atoms that are gained or lost count at the bulk's energy. The clean boundary has the same cutoffs and k-points.", "method_of_the_resistance": "Landauer transmission at zero bias between two semi-infinite perfect crystals, from plane-wave PAW DFT in our DFT code, in r²SCAN, PBEsol and LAK (the meta-GGA of Lebeda, Aschebrock and Kümmel), all on one structure. The junction's potential comes from a slab of 344 atoms, with about 15 Å or more of each crystal, k-points that span 38 Å or more, a Gaussian smearing of 0.1 eV and no search for lower electronic states. Each crystal's potential comes from a bulk run of its own. The plane waves fade out smoothly around 540 eV in r²SCAN, 510 eV in PBEsol and 570 eV in LAK. The conductance per area, G, is averaged over the electrons' energies at 300 K, with the atoms at rest, and is summed over 52 inequivalent k-points in r²SCAN, on a fixed mesh of 10×10. With G₁ and G₂ the perfect crystals' ballistic conductances, the specific resistance is 1/G − (1/G₁ + 1/G₂)/2, a formula that takes the arriving electrons' directions to be randomised. 1 fΩ m² is 10⁻¹⁵ Ω m². The junction is one boundary of the periodic cell, cut midway to the next on each side, and not relaxed again. The program's second, refined self-consistent run was left out.", "structure_found_by": "The clean boundary is the lowest that r²SCAN relaxed after a search on learned potentials. The learned potential PET-MAD relaxed one H atom in each of 152 of the boundary's holes, which gave 112 unlike sites that lie within 4 Å of its plane and beside a disturbed atom. This series takes that potential's three lowest, and others spread evenly over its ranks. This one was number 58 from the lowest, and r²SCAN relaxed it, with no annealing. The guests repeat with the cell.", "tests": "For three lone O and C atoms at such boundaries in Ru and Cu, finer meshes at the boundary changed the segregation energy by at most 0.025 eV (2.5%). A finer sum over k-points, with 15 Å of each crystal in place of 11, changed the added resistance by at most 3% of itself. Thicker grains weren't tested with a guest. Without one, grains about 1.7 times as thick changed the resistance by 7% in MoSi2, by 4% in Cu and by under 2% in seven other conductors. On 15 ordered grain boundaries in 11 conductors, 25 Å of each crystal in the slab changed the resistance by at most 0.5%. As a second code, SIESTA with TBtrans repeated 21 of our smaller general boundaries and faults in PBEsol, on the same structures and by the same formula. Of those, 9 had guests, and all were drawn at random. Our DFT code's whole resistance differed from SIESTA's by a median 0.9%, and by at most 19%.", "lab_check": "We found no usable measurement of what a known amount of an impurity adds to a boundary's resistance. On elemental metals' clean boundaries this method missed its lab check, as in earlier studies, since real polycrystals resisted up to several times as much. These energies haven't been compared with measurements.", "geometry": {"chosen": "At random, from the boundaries with unlike planes on the two sides that fit a small periodic cell, are turned by over 15° and lie over 10° from a symmetric one. It stands for a general boundary, but isn't a draw from a real film's.", "lower grain": {"plane": "(10 -6 -4 1)", "along_x": "[0 -1 1 -2]"}, "upper grain": {"plane": "(8 -6 -2 -9)", "along_x": "[-2 -5 7 0]"}, "disorientation_deg": 70, "that_smallest_equivalent_rotation's_axis_from_the_boundary's_normal_deg": 36, "largest_strain_of_either_grain_in_the_plane_percent": 0.14, "r²SCAN_lattice_constants_A": [2.704, 2.704, 4.262]}, "doubts": ["Some of these results are doubtful; see the notes after them."], "guests_per_nm2": 0.99, "segregation_energy_eV": {"r²SCAN": -0.24, "PBEsol": -0.26, "RPBE": -0.23}, "resistance": {"r²SCAN": {"specific_resistance_fOhm_m2": 0.767, "conductance_per_fOhm_m2": 0.7138, "perfect_crystal's_ballistic_conductance_per_fOhm_m2": {"lower grain": 1.48, "upper grain": 1.69}, "percent_of_channels_reflected": {"lower grain": 51.9, "upper grain": 57.7}, "percent_that_must_reflect_for_want_of_a_channel_at_the_same_wavevector_of_this_cell": {"lower grain": 0.0, "upper grain": 12.0}, "change_in_the_resistance_on_every_other_k_point_percent": 0.4}, "PBEsol": {"specific_resistance_fOhm_m2": 0.77, "conductance_per_fOhm_m2": 0.7108, "perfect_crystal's_ballistic_conductance_per_fOhm_m2": {"lower grain": 1.48, "upper grain": 1.68}, "percent_of_channels_reflected": {"lower grain": 51.8, "upper grain": 57.7}, "percent_that_must_reflect_for_want_of_a_channel_at_the_same_wavevector_of_this_cell": {"lower grain": 0.0, "upper grain": 13.0}, "change_in_the_resistance_on_every_other_k_point_percent": 0.2}, "LAK": {"specific_resistance_fOhm_m2": 0.773, "conductance_per_fOhm_m2": 0.7111, "perfect_crystal's_ballistic_conductance_per_fOhm_m2": {"lower grain": 1.48, "upper grain": 1.69}, "percent_of_channels_reflected": {"lower grain": 52.1, "upper grain": 57.9}, "percent_that_must_reflect_for_want_of_a_channel_at_the_same_wavevector_of_this_cell": {"lower grain": 0.0, "upper grain": 12.0}, "change_in_the_resistance_on_every_other_k_point_percent": 0.3}}, "its_range_across_methods_as_percent_of_their_mean": 0.8, "resistivity_that_one_such_boundary_across_a_line_every_10_nm_would_add_uOhm_cm": {"r²SCAN": 7.67, "PBEsol": 7.7, "LAK": 7.73}, "the_clean_boundary": {"r²SCAN_energy_J_m2": 2.21, "specific_resistance_fOhm_m2": {"r²SCAN": 0.76, "PBEsol": 0.763, "LAK": 0.765}}, "added_resistance": {"fOhm_m2": {"r²SCAN": 0.008, "PBEsol": 0.008, "LAK": 0.008}, "as_percent_of_the_clean": {"r²SCAN": 1.0, "PBEsol": 1.0, "LAK": 1.1}, "agreement": "It's within our margin of 1.5% in every method.", "fOhm_m2_on_every_other_k_point": {"r²SCAN": 0.008, "PBEsol": 0.009, "LAK": 0.008}}, "the_boundary": {"about": "In r²SCAN, against the perfect crystal with as many atoms. An atom is disturbed if its dozen or so nearest neighbours lie, as a root mean square, over 0.26 Å from their places on either side. Those counts, the distances and the holes are of the host's atoms alone. A guest's neighbours reach to 1.25 times its shortest bond to another element, allowing for the atoms' sizes.", "guests": [{"height_over_the_boundary's_plane_A": -2.4, "neighbours_A": [["Ru", 1.83], ["Ru", 1.86], ["Ru", 1.88]], "Voronoi_volume_A3": 10.0, "Bader_charge_e": -0.2}], "the_guest_in_the_bulk": {"sort": "an added atom", "neighbours_A": [["Ru", 1.93], ["Ru", 1.93], ["Ru", 1.93], ["Ru", 1.93], ["Ru", 1.93], ["Ru", 1.93]], "Voronoi_volume_A3": 7.2, "Bader_charge_e": -0.23}, "farthest_that_a_host_atom_moved_A": 0.09, "with_the_guests": {"repeat's_area_A2": 100.7, "excess_volume_A3_per_A2": 0.3, "disturbed_atoms_per_nm2": 38.7, "thickness_of_their_layer_A": 6.9, "change_in_pairs_within_3.24_A_per_nm2": {"Ru–Ru": -16.9}, "shortest_distances_A": {"Ru–Ru": {"here": 2.39, "in_the_bulk": 2.64}}, "roomiest_hole's_distance_to_its_atoms_A": {"here": 2.14, "in_the_bulk": 1.89}}, "clean": {"repeat's_area_A2": 100.7, "excess_volume_A3_per_A2": 0.29, "disturbed_atoms_per_nm2": 38.7, "thickness_of_their_layer_A": 6.9, "change_in_pairs_within_3.24_A_per_nm2": {"Ru–Ru": -16.9}, "shortest_distances_A": {"Ru–Ru": {"here": 2.39, "in_the_bulk": 2.64}}, "roomiest_hole's_distance_to_its_atoms_A": {"here": 2.11, "in_the_bulk": 1.89}}}, "structure": {"repeat_in_the_plane_A": [[9.7382, 0.0, 0.0], [4.1066, 10.3436, 0.0]], "lower_crystal": {"fills_the_heights_below_A": -0.134, "vectors_A": [[-9.7382, 0.0, 0.0], [-4.1066, -10.3436, 0.0], [-3.7427, -2.0334, 0.2681]], "atoms_A": [["Ru", 5.054, 1.687, -1.586], ["Ru", 3.558, 0.169, -0.022]]}, "atoms_between_A": [["Ru", 3.565, 0.169, -0.029], ["Ru", 10.28, 10.175, 0.029], ["Ru", 3.907, 8.49, 0.271], ["Ru", 6.543, 8.135, 0.32], ["Ru", 9.91, 6.443, 0.537], ["Ru", 2.797, 6.116, 0.565], ["Ru", 6.18, 4.412, 0.778], ["Ru", 8.797, 4.069, 0.798], ["Ru", 2.452, 2.377, 1.026], ["Ru", 5.063, 2.043, 1.077], ["Ru", 8.416, 0.343, 1.327], ["Ru", 1.32, 0.009, 1.346], ["Ru", 8.787, 8.668, 1.612], ["Ru", 11.401, 8.313, 1.669], ["Ru", 5.026, 6.627, 1.888], ["Ru", 7.653, 6.282, 1.923], ["Ru", 11.055, 4.587, 2.092], ["Ru", 3.937, 4.253, 2.137], ["Ru", 9.945, 2.196, 2.396], ["Ru", 7.305, 2.552, 2.402], ["Ru", 3.563, 0.509, 2.658], ["Ru", 6.164, 0.194, 2.708], ["Ru", 3.916, 8.827, 2.901], ["Ru", 6.513, 8.489, 2.978], ["Ru", 9.927, 6.798, 3.238], ["Ru", 2.789, 6.486, 3.276], ["Ru", 8.816, 4.404, 3.435], ["Ru", 6.179, 4.759, 3.489], ["Ru", 2.458, 2.716, 3.722], ["Ru", 5.059, 2.383, 3.746], ["Ru", 8.374, 0.717, 3.972], ["Ru", 1.37, 0.366, 4.004], ["Ru", 8.833, 9.004, 4.237], ["Ru", 11.393, 8.696, 4.404], ["H", 3.944, 9.741, 4.488], ["Ru", 7.616, 6.654, 4.543], ["Ru", 5.023, 7.042, 4.635], ["Ru", 3.94, 4.636, 4.752], ["Ru", 11.012, 4.894, 4.752], ["Ru", 9.972, 2.539, 4.983], ["Ru", 7.295, 2.904, 5.078], ["Ru", 3.572, 0.822, 5.387], ["Ru", 6.162, 0.501, 5.5], ["Ru", 8.76, 4.864, 5.963], ["Ru", 9.741, 7.251, 5.976], ["Ru", 12.26, 6.782, 5.985], ["Ru", 6.956, 8.708, 6.006], ["Ru", 6.137, 5.248, 6.236], ["Ru", 5.006, 2.855, 6.258], ["Ru", 8.579, 0.159, 6.495], ["Ru", 2.347, 2.872, 6.52], ["Ru", 1.31, 0.301, 6.594], ["Ru", 4.394, 8.372, 6.712], ["Ru", 3.669, 4.979, 7.175], ["Ru", 9.486, 2.475, 7.341], ["Ru", 11.303, 8.717, 7.406], ["Ru", 10.778, 4.954, 7.444], ["Ru", 6.958, 1.932, 7.683], ["Ru", 7.724, 6.892, 7.808], ["Ru", 8.85, 9.297, 8.025], ["Ru", 7.955, 4.331, 8.153], ["Ru", 4.214, 1.557, 8.158], ["Ru", 5.146, 6.582, 8.48], ["Ru", 6.216, 8.966, 8.55], ["Ru", 5.485, 3.942, 8.59], ["Ru", 1.661, 1.345, 8.771], ["Ru", 12.169, 6.317, 9.011], ["Ru", 2.762, 3.622, 9.076], ["Ru", 8.799, 0.902, 9.241], ["Ru", 3.575, 8.626, 9.266], ["Ru", 9.538, 5.893, 9.535], ["Ru", 9.951, 3.281, 9.672], ["Ru", 6.163, 0.505, 9.719], ["Ru", 10.676, 8.298, 9.818], ["Ru", 6.912, 5.537, 10.109], ["Ru", 7.299, 2.833, 10.168], ["Ru", 3.556, 0.114, 10.278], ["Ru", 8.047, 7.902, 10.281], ["Ru", 4.304, 5.168, 10.588], ["Ru", 4.675, 2.494, 10.658], ["Ru", 5.053, 10.139, 10.822], ["Ru", 5.431, 7.552, 10.89], ["Ru", 11.444, 4.814, 11.156], ["Ru", 2.078, 2.152, 11.237], ["Ru", 12.155, 9.764, 11.386], ["Ru", 12.551, 7.179, 11.441], ["Ru", 8.806, 4.426, 11.683], ["Ru", 9.185, 1.78, 11.731], ["Ru", 9.525, 9.398, 11.918], ["Ru", 9.922, 6.802, 11.972], ["Ru", 6.179, 4.046, 12.219], ["Ru", 6.544, 1.409, 12.247], ["Ru", 6.926, 9.039, 12.447], ["Ru", 7.307, 6.435, 12.513], ["Ru", 3.567, 3.68, 12.746], ["Ru", 3.939, 1.056, 12.789], ["Ru", 4.301, 8.677, 13.005], ["Ru", 4.683, 6.065, 13.04], ["Ru", 10.673, 3.313, 13.283], ["Ru", 1.313, 0.69, 13.322], ["Ru", 11.419, 8.307, 13.541], ["Ru", 11.798, 5.69, 13.589], ["Ru", 8.049, 2.934, 13.809], ["Ru", 8.431, 0.316, 13.859], ["Ru", 8.8, 7.935, 14.077], ["Ru", 9.176, 5.324, 14.124], ["Ru", 5.432, 2.572, 14.351], ["Ru", 9.916, 10.297, 14.392], ["Ru", 6.175, 7.57, 14.612], ["Ru", 6.553, 4.954, 14.657], ["Ru", 2.813, 2.206, 14.885], ["Ru", 7.294, 9.926, 14.925], ["Ru", 3.557, 7.194, 15.146], ["Ru", 3.934, 4.581, 15.194], ["Ru", 9.926, 1.836, 15.42], ["Ru", 4.672, 9.568, 15.467], ["Ru", 10.671, 6.829, 15.685], ["Ru", 11.049, 4.214, 15.728], ["Ru", 7.306, 1.471, 15.961], ["Ru", 11.79, 9.196, 16.004]], "upper_crystal": {"fills_the_heights_above_A": 16.11, "vectors_A": [[-9.7382, 0.0, 0.0], [-4.1066, -10.3436, 0.0], [0.7426, 4.988, 0.2679]], "atoms_A": [["Ru", 8.049, 6.458, 16.222], ["Ru", 8.427, 3.842, 16.266]]}}, "notes_on_the_results": {"doubts": ["The guest moved by 1.4 Å from the potential's site, and may now be at another of this series."]}, "run_times": ["relaxations of the guest in the boundary's holes, on the learned potential PET-MAD (238 atoms): 523 s on 32 vCPUs (Intel Xeon).", "r²SCAN relaxation of the boundary with its guest, in our DFT code (238 atoms): 930 s on 32 vCPUs (AMD EPYC 9755).", "r²SCAN single points of the grains' perfect crystals, in our DFT code, 2 runs (2 atoms): 10 to 12 s each on one H200.", "r²SCAN relaxation of the clean boundary, in our DFT code (236 atoms): 16 s on one H200.", "relaxations of the guest in the perfect crystal's holes, on the learned potential PET-MAD (145 atoms): 96 s on 32 vCPUs (AMD EPYC).", "r²SCAN relaxation of the guest in the perfect crystal, in our DFT code, 3 runs (144 to 145 atoms): 14 to 18 s each on one H200.", "r²SCAN single point of the perfect supercell, in our DFT code (144 atoms): 56 s on 16 vCPUs (AMD EPYC).", "r²SCAN single point of the guest in the perfect crystal, in our DFT code (145 atoms): 90 s on one H200.", "r²SCAN single point of the perfect supercell, in our DFT code (144 atoms): 72 s on one H200.", "PBEsol relaxation of the bulk, in our DFT code (2 atoms): 8 s on 16 vCPUs (AMD EPYC).", "PBEsol single point of the guest in the perfect crystal, in our DFT code (145 atoms): 52 s on one H200.", "PBEsol single point of the perfect supercell, in our DFT code (144 atoms): 40 s on one H200.", "RPBE relaxation of the bulk, in our DFT code (2 atoms): 9 s on 16 vCPUs (AMD EPYC).", "RPBE single point of the guest in the perfect crystal, in our DFT code (145 atoms): 69 s on one H200.", "RPBE single point of the perfect supercell, in our DFT code (144 atoms): 44 s on one H200.", "r²SCAN single point of the bicrystal with its guests, in our DFT code (238 atoms): 119 s on one H100.", "PBEsol single point of the bicrystal with its guests, in our DFT code (238 atoms): 45 s on one H100.", "PBEsol single points of the grains' perfect crystals, in our DFT code (2 atoms): 13 s on one H200.", "RPBE single point of the bicrystal with its guests, in our DFT code (238 atoms): 65 s on one H100.", "RPBE single points of the grains' perfect crystals, in our DFT code (2 atoms): 9 s on one H200.", "r²SCAN single point of the bicrystal, in our DFT code (236 atoms): 90 s on one H200.", "PBEsol single point of the bicrystal, in our DFT code (236 atoms): 50 s on one H200.", "RPBE single point of the bicrystal, in our DFT code (236 atoms): 46 s on one H200.", "r²SCAN transmission in our DFT code (344 atoms): 331 s on one H100.", "PBEsol transmission in our DFT code (344 atoms): 306 s on one H100.", "LAK transmission in our DFT code (344 atoms): 385 s on one H100.", "r²SCAN transmission in our DFT code (343 atoms): 297 s on one H200.", "PBEsol transmission in our DFT code (343 atoms): 279 s on one H200.", "LAK transmission in our DFT code (343 atoms): 324 s on one H200.", "r²SCAN relaxation of the boundary with its guests taken out again, in our DFT code (236 atoms): 513 s on 32 vCPUs (AMD EPYC 9755)."]}